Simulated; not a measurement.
{"material": "amorphous SiO₂/largely crystalline HfO₂ with an oxide layer of 75% Ti and 25% Tb", "family": "dipole layers between amorphous silica and largely crystalline hafnia", "design": {"dopant": "Tb", "codopant": "Ti", "share": 75}, "added_cations_1e14_per_cm2": {"Tb": 1.81, "Ti": 5.44}, "method": "Learned potentials made this structure. NEP89 quenched the two films, and PET-MAD relaxed them, and then, with every mass set to 25 u, melted the middle of the stack at 5000 K, held it at 3200 K for 4.5 ps, cooled it to 1400 K in 9 ps and then to 100 K, and relaxed it. r²SCAN in our DFT code at 500 eV (PAW, Γ point, dipole correction) then relaxed it for up to 12 steps, towards 0.12 eV/Å. Atoms tagged 0 stayed where the potentials put them, and those tagged 2 moved as one body. The undoped stacks' and crystalline oxides' values were calculated beforehand in our DFT code, with the same PAW files. A threshold shift is the vacuum step of a blank, which is the same stack with a layer of HfO₂, less this stack's. The learned potential is poor for open 4f shells, so it melted Y in place of Tb, and only the DFT relaxation tells the two apart. There Tb is trivalent, with its 4f electrons held in the core, so their levels are left out of the gap.", "check_against_measurements": "This method missed its check: for six elements, differences between mean shifts were 0.32 V off, where 0.25 was allowed and predicting no change gives 0.44. That supports a large change's direction, and not its size. The other quantities are unchecked. No measured shift was compared for Tb. Measured with Ti alone, in other stacks: about +0.25 V for 1 nm of its oxide (Maeng et al., Applied Physics Letters 96, 082905, 2010).", "limits": "There is no silicon channel, gate metal or fixed charge, and the layer was put at the interface by hand. The potentials have no explicit long-range electrostatics. PET-MAD's energies favour large dipoles more than r²SCAN's do, so it probably exaggerates differences between layers. The slab's free faces can set its gap. The melt's height is fixed by an assumed volume for each oxide, which the added thickness mostly repeats.", "note": "This is one small glass. Its step scatters from glass to glass by 0.6 to 1.2 V, depending on the layer, so only the mean of many is a prediction. A state's shares are as our DFT code divides it among the atoms, and another division would give other shares.", "caution": "Some of these results are doubtful; see the notes after them.", "zero_of_the_shifts": "The blank only adds HfO₂ to HfO₂, which should shift nothing, yet its vacuum step lies 0.26 ± 0.05 V from that of the stack with no layer, for an unknown cause. So the zero of these shifts is unsure by about that much, and those from the blank were mostly more negative than the measured ones. This layer's mean shift is negative from the blank and positive from the stack with no layer, so the calculation doesn't show which way it moves a threshold.", "threshold_shift_of_all_cells_V": {"mean": -0.127, "standard_error": 0.06, "cells": 128, "mean_from_the_stack_with_no_layer": 0.138}, "r2SCAN": {"vacuum_step_hafnia_less_silica_eV": -2.208, "slab_gap_eV": 3.276, "highest_filled_state_shares": {"Si": 0.03, "O": 0.95, "Hf": 0.0, "Tb": 0.01, "Ti": 0.01}, "lowest_empty_state_shares": {"Si": 0.0, "O": 0.19, "Hf": 0.02, "Tb": 0.0, "Ti": 0.78}, "threshold_shift_V": -0.097, "largest_force_left_eV_per_angstrom": 0.102, "dopants": {"Tb": {"effective_coordination_number": 5.79, "oxygen_bond_angstrom": 2.3, "share_of_its_oxygens_on_Si": 0.46, "share_of_its_oxygens_on_Hf": 0.46}, "Ti": {"effective_coordination_number": 4.13, "oxygen_bond_angstrom": 1.853, "share_of_its_oxygens_on_Si": 0.38, "share_of_its_oxygens_on_Hf": 0.33}}, "Si_O_Si_bridges": 41, "oxygens_on_one_Si": 14, "O_O_bonds": 0}, "structure_from_the_learned_potentials": {"cell_angstrom": [10.5, 10.5, 29.0], "elements": "Si O Si Si Si O O Si O O Si O O O O O Si O Si O O O O Si O Si Si O O O O Si O O O Si Si Si O O O Si Si Si Si O Si O O O O O O Si O O Si O O O O O O O O O Si O O Si O O Hf Hf O O O O Hf O Hf O O O O O O O Hf O O O O Hf Hf O O O Hf Hf O O Hf Hf O O O Hf O O O O O O O Hf Hf O Hf O O O O O O O O Hf O Hf O Hf Hf O O Hf O Hf O Hf O Hf Hf O O O O Tb Ti O O Ti Ti O Tb O Ti Ti O O O Ti O O O O O", "tags": "00010100000110000111010101100011010000111011011010101100001101001110101121222121112211121121222212212221221122112221221111221112121121122122111111111111111111111111111", "positions_angstrom": [[4.517, 4.554, 6.17], [3.075, 4.313, 6.864], [4.161, 9.939, 6.188], [3.909, 0.899, 11.741], [8.043, 7.101, 6.253], [4.268, 0.625, 10.198], [4.951, 3.144, 5.514], [3.866, 0.668, 8.668], [1.1, 3.578, 8.53], [8.564, 9.489, 8.619], [5.426, 1.963, 6.531], [7.181, 8.222, 10.296], [0.331, 8.186, 13.162], [9.339, 2.092, 8.259], [1.422, 2.11, 6.423], [8.844, 5.83, 5.657], [1.598, 0.598, 7.004], [4.657, 7.92, 11.161], [1.285, 1.629, 12.901], [6.613, 3.761, 12.993], [9.036, 8.365, 6.315], [8.976, 4.746, 12.558], [6.899, 2.22, 7.096], [9.128, 10.482, 15.687], [2.257, 0.732, 8.482], [3.408, 8.439, 12.052], [8.588, 8.991, 10.192], [7.51, 6.721, 7.751], [4.508, 1.939, 7.885], [8.569, 0.456, 6.362], [9.923, 8.123, 10.569], [9.146, 0.45, 12.582], [5.689, 4.797, 7.277], [3.238, 4.624, 13.065], [2.621, 10.382, 5.968], [6.006, 6.187, 8.05], [9.541, 4.578, 6.372], [8.461, 1.982, 6.877], [2.046, 8.451, 11.129], [5.785, 6.111, 9.638], [8.494, 10.16, 11.343], [9.264, 9.726, 7.152], [9.118, 2.869, 16.675], [0.634, 7.783, 11.634], [1.624, 3.633, 6.978], [0.249, 0.554, 12.313], [5.871, 2.451, 13.55], [5.227, 0.574, 5.716], [2.52, 1.724, 11.897], [0.638, 4.596, 6.113], [8.691, 2.023, 12.469], [5.017, 7.252, 7.329], [10.464, 5.421, 19.803], [6.054, 7.202, 10.824], [9.304, 4.631, 8.006], [4.519, 5.859, 5.179], [5.155, 7.275, 5.702], [0.322, 10.137, 7.196], [5.024, 1.87, 12.317], [3.829, 8.59, 16.138], [6.736, 7.377, 5.318], [0.962, 6.14, 11.598], [4.384, 8.617, 5.281], [4.37, 9.854, 7.827], [5.306, 5.002, 18.113], [9.745, 3.446, 10.448], [9.483, 3.352, 12.025], [8.979, 3.137, 5.856], [4.982, 3.107, 14.804], [10.008, 3.449, 8.891], [7.787, 10.351, 16.629], [8.282, 5.944, 14.741], [3.636, 2.894, 22.3], [1.71, 6.36, 19.715], [8.879, 1.483, 21.815], [3.638, 1.522, 23.775], [1.889, 4.012, 21.998], [1.922, 10.28, 17.879], [0.137, 2.897, 22.296], [7.095, 2.621, 20.14], [5.43, 1.133, 19.688], [1.97, 7.768, 18.237], [5.385, 1.483, 21.814], [3.634, 6.782, 23.746], [2.165, 2.352, 18.035], [0.16, 7.933, 20.088], [7.338, 0.14, 19.477], [1.891, 9.268, 21.986], [5.305, 6.433, 19.736], [0.226, 2.42, 20.258], [7.137, 4.342, 23.819], [8.314, 5.502, 17.822], [3.633, 4.34, 23.821], [0.14, 8.152, 22.267], [5.385, 5.49, 23.384], [8.885, 4.009, 22.004], [10.408, 0.077, 19.326], [3.642, 9.578, 23.805], [8.889, 0.227, 23.392], [0.327, 8.947, 18.195], [5.384, 4.01, 22.008], [0.139, 4.342, 23.813], [7.139, 8.148, 22.271], [3.595, 3.852, 18.535], [0.136, 6.782, 23.738], [5.382, 6.737, 21.792], [3.646, 2.625, 20.146], [8.848, 6.501, 19.688], [5.394, 9.266, 21.989], [1.889, 6.742, 21.788], [10.227, 9.358, 16.172], [0.556, 3.179, 12.694], [7.134, 1.524, 23.776], [0.141, 9.579, 23.805], [0.138, 1.523, 23.766], [8.963, 1.416, 19.784], [3.641, 8.149, 22.268], [7.134, 6.782, 23.747], [7.036, 3.927, 18.471], [3.551, 5.315, 19.96], [5.486, 5.888, 14.732], [1.177, 5.65, 14.448], [8.881, 6.738, 21.789], [7.143, 9.579, 23.81], [6.991, 7.903, 19.991], [7.109, 5.323, 19.991], [9.713, 1.48, 16.065], [1.888, 5.49, 23.377], [0.293, 6.735, 16.513], [7.134, 2.896, 22.302], [1.93, 5.01, 18.069], [6.962, 8.973, 18.152], [8.886, 5.49, 23.379], [3.746, 9.987, 12.494], [8.898, 8.07, 18.188], [5.392, 0.228, 23.393], [1.892, 1.485, 21.813], [8.701, 6.784, 16.386], [8.889, 9.267, 21.987], [1.892, 0.228, 23.39], [3.72, 7.921, 20.137], [1.808, 1.202, 19.617], [3.587, 9.109, 18.372], [3.786, 1.051, 16.053], [2.627, 3.644, 15.852], [5.162, 7.652, 18.083], [1.558, 1.38, 14.452], [5.971, 1.326, 16.238], [2.29, 1.79, 16.142], [6.901, 7.781, 16.391], [8.951, 2.77, 18.309], [1.231, 5.056, 16.363], [7.349, 5.358, 13.315], [6.67, 6.512, 12.138], [1.619, 7.917, 14.849], [5.392, 2.498, 18.169], [4.051, 4.727, 14.715], [1.489, 4.98, 12.85], [5.351, 10.264, 18.0], [3.142, 7.612, 13.396], [7.531, 3.151, 16.426], [4.886, 7.169, 16.151], [3.35, 6.037, 16.003], [10.257, 3.967, 16.306], [8.933, 10.357, 14.08], [6.643, 1.257, 14.254], [3.617, 0.109, 19.818]]}, "structure_after_r2SCAN": {"cell_angstrom": [10.5, 10.5, 29.0], "elements": "Si O Si Si Si O O Si O O Si O O O O O Si O Si O O O O Si O Si Si O O O O Si O O O Si Si Si O O O Si Si Si Si O Si O O O O O O Si O O Si O O O O O O O O O Si O O Si O O Hf Hf O O O O Hf O Hf O O O O O O O Hf O O O O Hf Hf O O O Hf Hf O O Hf Hf O O O Hf O O O O O O O Hf Hf O Hf O O O O O O O O Hf O Hf O Hf Hf O O Hf O Hf O Hf O Hf Hf O O O O Tb Ti O O Ti Ti O Tb O Ti Ti O O O Ti O O O O O", "tags": "00010100000110000111010101100011010000111011011010101100001101001110101121222121112211121121222212212221221122112221221111221112121121122122111111111111111111111111111", "positions_angstrom": [[4.517, 4.554, 6.17], [3.075, 4.313, 6.864], [4.161, 9.939, 6.188], [3.826, 0.95, 11.711], [8.043, 7.101, 6.253], [4.247, 0.615, 10.201], [4.951, 3.144, 5.514], [3.866, 0.668, 8.668], [1.1, 3.578, 8.53], [8.564, 9.489, 8.619], [5.426, 1.963, 6.531], [7.099, 8.304, 10.277], [0.306, 8.279, 13.224], [9.339, 2.092, 8.259], [1.422, 2.11, 6.423], [8.844, 5.83, 5.657], [1.598, 0.598, 7.004], [4.552, 7.985, 11.099], [1.142, 1.692, 12.831], [6.467, 3.869, 12.972], [9.036, 8.365, 6.315], [8.884, 4.847, 12.457], [6.899, 2.22, 7.096], [8.857, 10.512, 15.622], [2.257, 0.732, 8.482], [3.373, 8.534, 12.07], [8.506, 9.074, 10.197], [7.51, 6.721, 7.751], [4.508, 1.939, 7.885], [8.569, 0.456, 6.362], [9.844, 8.261, 10.66], [8.968, 0.543, 12.551], [5.689, 4.797, 7.277], [3.138, 4.698, 12.994], [2.621, 10.382, 5.968], [6.006, 6.187, 8.05], [9.541, 4.578, 6.372], [8.461, 1.982, 6.877], [1.984, 8.62, 11.195], [5.768, 6.148, 9.642], [8.334, 10.294, 11.282], [9.264, 9.726, 7.152], [8.86, 2.903, 16.582], [0.58, 7.925, 11.684], [1.624, 3.633, 6.978], [0.075, 0.624, 12.299], [5.688, 2.567, 13.492], [5.227, 0.574, 5.716], [2.377, 1.681, 11.824], [0.638, 4.596, 6.113], [8.559, 2.134, 12.488], [5.017, 7.252, 7.329], [10.195, 5.475, 19.71], [5.968, 7.289, 10.792], [9.304, 4.631, 8.006], [4.519, 5.859, 5.179], [5.155, 7.275, 5.702], [0.322, 10.137, 7.196], [4.849, 2.051, 12.23], [3.587, 8.724, 16.086], [6.736, 7.377, 5.318], [0.905, 6.284, 11.574], [4.384, 8.617, 5.281], [4.37, 9.854, 7.827], [5.036, 5.064, 18.024], [9.695, 3.457, 10.432], [9.38, 3.422, 11.992], [8.979, 3.137, 5.856], [4.768, 3.177, 14.742], [10.008, 3.449, 8.891], [7.508, 10.399, 16.551], [8.12, 5.95, 14.714], [3.35, 2.923, 22.213], [1.442, 6.413, 19.617], [8.593, 1.512, 21.728], [3.352, 1.551, 23.688], [1.602, 4.041, 21.911], [1.631, 10.334, 17.864], [-0.149, 2.927, 22.209], [6.819, 2.681, 20.05], [5.14, 1.204, 19.6], [1.693, 7.828, 18.133], [5.098, 1.513, 21.727], [3.348, 6.811, 23.659], [1.871, 2.418, 17.969], [-0.111, 7.978, 20.009], [7.064, 0.202, 19.39], [1.605, 9.298, 21.899], [5.027, 6.477, 19.642], [-0.056, 2.476, 20.173], [6.85, 4.372, 23.732], [8.046, 5.584, 17.718], [3.347, 4.369, 23.734], [-0.147, 8.181, 22.18], [5.098, 5.519, 23.297], [8.599, 4.038, 21.917], [10.102, 0.139, 19.256], [3.356, 9.607, 23.718], [8.603, 0.257, 23.305], [0.044, 9.013, 18.148], [5.098, 4.039, 21.922], [-0.148, 4.372, 23.726], [6.853, 8.178, 22.184], [3.322, 3.914, 18.427], [-0.151, 6.811, 23.651], [5.096, 6.766, 21.705], [3.379, 2.68, 20.048], [8.573, 6.538, 19.603], [5.107, 9.296, 21.902], [1.602, 6.771, 21.701], [9.912, 9.368, 16.149], [0.459, 3.254, 12.631], [6.847, 1.553, 23.689], [-0.146, 9.609, 23.718], [-0.148, 1.552, 23.679], [8.675, 1.484, 19.703], [3.354, 8.179, 22.181], [6.847, 6.812, 23.66], [6.768, 3.991, 18.362], [3.277, 5.363, 19.868], [5.294, 5.956, 14.743], [1.068, 5.653, 14.389], [8.594, 6.768, 21.702], [6.857, 9.608, 23.723], [6.706, 7.953, 19.925], [6.838, 5.368, 19.894], [9.445, 1.508, 15.979], [1.602, 5.519, 23.29], [0.036, 6.736, 16.436], [6.848, 2.925, 22.215], [1.667, 5.086, 17.985], [6.692, 9.039, 18.102], [8.6, 5.519, 23.292], [3.782, 10.062, 12.53], [8.619, 8.124, 18.139], [5.105, 0.257, 23.306], [1.606, 1.515, 21.726], [8.456, 6.897, 16.313], [8.602, 9.296, 21.9], [1.606, 0.257, 23.304], [3.443, 7.963, 20.044], [1.519, 1.256, 19.537], [3.312, 9.177, 18.299], [3.525, 1.086, 16.049], [2.516, 3.75, 15.898], [4.906, 7.712, 17.999], [1.393, 1.53, 14.393], [5.711, 1.368, 16.151], [2.073, 1.916, 16.091], [6.647, 7.876, 16.3], [8.684, 2.822, 18.212], [0.95, 5.102, 16.291], [7.271, 5.434, 13.224], [6.55, 6.667, 12.161], [1.592, 7.919, 14.912], [5.131, 2.563, 18.072], [3.863, 4.826, 14.685], [1.398, 5.054, 12.764], [5.079, 10.32, 17.955], [3.127, 7.683, 13.405], [7.285, 3.216, 16.321], [4.681, 7.293, 16.054], [3.13, 6.194, 15.922], [10.04, 3.958, 16.207], [8.699, 10.388, 14.012], [6.438, 1.342, 14.161], [3.337, 0.169, 19.748]]}, "notes_on_the_results": {"known_limit": "Where our DFT code holds a lanthanide's 4f shell in the core, it uses pslibrary's PAW files with an added f projector. That projector was set by agreement with VASP, so a repeat in VASP isn't wholly independent. "}, "run_times": ["melt and quench of 2 cells with the learned potential PET-MAD, 64 runs (167 atoms): 2,082 to 5,155 s each on 4 vCPUs (AMD EPYC, Intel Xeon).", "r²SCAN relaxation in our DFT code, 128 runs (167 atoms): 120 to 1,335 s each on 16 vCPUs (AMD EPYC, Intel Xeon).", "HSE06 single point in our DFT code, 4 runs (167 atoms): 457 to 1,070 s each on 16 vCPUs (AMD EPYC, Intel Xeon)."]}